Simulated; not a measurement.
{"formula": "OsGa3", "space_group": "P4_2/mnm", "property": "point defect", "of": {"defect": "Si on Ga's site", "site": ["Ga", "8j", 0.3456, 0.3456, 0.266]}, "method": {"name": "HSE06 supercell at one k-point, with the atoms held where r²SCAN left them after a search in PBEsol, and corrected for its size", "program": "VASP 6.6.1, with our DFT code for the band gap and the permittivities, and pydefect 0.10.1 for the correction"}, "notes": ["Charges from +1 to −1 were calculated, in a supercell of 64 atoms whose images lie 11.4 Å apart. There, at one mean-value k-point, away from Γ, VASP relaxed twelve defect structures with PBEsol, and then, with r²SCAN, the best at each charge that the defect held. A relaxation stops, often at its first step in the second functional, once it is predicted to gain under 4 meV more in the first or 8 meV in the second, and that gain is counted. One that runs out of steps may have up to 50 meV left. The size correction (after Kumagai and Oba) uses a static permittivity of 27 to 31 by axis. Of two sites it is on the one that is lowest at a charge of +1, by 0.17 eV in PBEsol. Its other charges were started only there, and on another site its levels may differ.", "VASP then ran HSE06 on four of the defect's structures and on the perfect cell, with the atoms held. Those are the states that were stable in r²SCAN or might become so, and the hybrid hasn't tested any other charge. The valence-band top is the perfect cell's highest level, moved by r²SCAN's step from its k-point to the true top, and the gap of 1.1 eV is HSE06's by our DFT code. These values leave out spin–orbit coupling, which hardly changes the ground state's gap.", "Only the nearest neighbours are listed, so longer bonds may be left out.", "A shallow level's depth isn't the hybrid's own, since the model takes its mass and permittivity from the study in r²SCAN.", "The remaining notes are on the crystal's structure and ground state.", "In an intermetallic compound, boride, carbide or silicide of a transition metal, the gap in r²SCAN can be too wide as well as too narrow."], "caution": "Some of these results are doubtful; see the notes after them.", "values": {"host_band_gap_eV": 1.15, "stable_charges": [1, 0], "transition_levels": [{"charges": "+1/0", "above_valence_band_eV": 1.14, "below_conduction_band_eV": 0.01, "kind": "shallow donor"}]}, "structure": {"cell": {"a": 6.483, "c": 6.788}, "sites": [["Os", "4f", 0.161, 0.161, 0], ["Ga", "4c", 0, 0.5, 0], ["Ga", "8j", 0.3456, 0.3456, 0.266]], "relaxed_in": "r²SCAN", "starting_structure": "a calculated one from the Materials Project"}, "ground_state": {"method": "r²SCAN", "program": "our DFT code", "energy_above_hull_meV_per_atom": 0, "magnetic_order": "none"}, "notes_on_the_results": {"notes": ["As the Fermi level rises through the gap, the defect's charge goes from +1 to 0. (+1/0) is shallow: no deeper state of its electron was found, and a hydrogen-like model with a calculated band mass of 0.6 free-electron masses binds it by roughly 0.01 eV. No negative state was found to be stable in the gap (though the crossing (+1/−1) lies only 0.07 eV inside the conduction band).", "Counting from the valence-band top, the study from r²SCAN's energies, in the same gap, has (+1/0) shallow, about 0.01 eV from the conduction-band bottom by a hydrogen-like model.", "At a charge of +1, it has 3 Os at 2.38 to 2.47 Å and 3 Ga at 2.80 to 2.92 Å, where Ga had 3 Os at 2.47 to 2.59 Å and 3 Ga at 2.83 to 2.92 Å.", "This method can miss carriers that trap themselves on low-spin Co in its oxides, so it may miss one on Os here, and a shallow level may in truth be deep. At a charge of −1 the extra electrons spread widely from each of the search's usual starting structures that settled in PBEsol, whose conduction band lies too low. A DX centre isn't ruled out.", "These further numbers aren't settled. Another state at a charge of 0 isn't counted, since some of the charge is in a band. If it is counted, then by HSE06's own states, at +1, 0 and −1, (+1/0) lies 0.09 eV inside the conduction band. The energy of so spread an electron depends on the cell. At its one k-point, the perfect crystal's lowest empty level lies 0.42 eV above the conduction-band bottom, and the electron gains up to 0.11 eV by exchange with itself."], "on_the_method": {"known_error": "Twenty donors' levels were 0.13 eV from measured ones on average, but the eight deeper than 0.1 eV were 0.3 off and the worst 1.2."}}, "run_times": {"this_property": ["Our DFT code, r²SCAN single point (16 atoms, 36 k-points): 8 s on 4 vCPUs (AMD EPYC).", "Our DFT code, HSE06 single point with band energies (16 atoms, 54 k-points, bands at 4 k-points): 3.7 min on 16 vCPUs (Intel Xeon).", "Our DFT code, r²SCAN single point with band energies (16 atoms, 5×5×5 k-mesh, bands at 4 k-points): 21 s on 4 vCPUs (Intel Xeon).", "Our DFT code, r²SCAN DFPT Γ-point phonons, permittivity and Born charges with their ground state (16 atoms, 5×5×5 k-mesh, further k-points of its own for the field's response): 2.9 min on 16 vCPUs (Intel Xeon).", "pydefect, finite-size charge corrections, 13 runs: 1 to 3 s each on 4 vCPUs (AMD EPYC), summing to 28 s.", "Its runs, timed or not, include those on the perfect crystal, and the semilocal search for the defect's structures."]}}